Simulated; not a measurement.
{"formula": "CsV(SO4)2", "space_group": "P-3", "property": "magnetic ground state among collinear orders", "method": {"name": "r²SCAN+U (U = 1 eV on V)", "program": "dft", "known_error": "On oxides and halides with a U in our tests, it told rightly whether a magnet has a net moment or is an antiferromagnet in 158 of 184, missed measured ordered moments by 0.3 μB on average, and gave an order to 10 of 11 that really have none. Its competing phases and elements may have used one too. Put on one zero, their energies agreed within 0.13 meV per atom in nine of ten, but about one magnetic run in fifty ended in another state."}, "notes": ["The moments are spins alone, and a site's is that within a sphere whose radius is about 0.4 of its atom's shortest bond.", "In our tests on oxides, the gap in r²SCAN with a U missed measured ones by 0.5 eV on average, and was about as often too wide as too narrow."], "caution": "Some of these results are doubtful; see the notes after them.", "values": {"magnetic_order": "ferromagnetic", "kind_of_order_is_decided_in_this_method": false, "net_moment_μB_per_formula_unit": 2.0, "magnetisation_T": 0.13, "site_moments_μB": {"V": 1.58}, "list_of_orders": [{"order": "spins opposed in none of the V–V pairs at 4.90 Å and all at 8.84 Å", "energy_meV_per_magnetic_atom": 0.0}, {"order": "parallel spins", "energy_meV_per_magnetic_atom": 0}, {"order": "spins opposed in 2/3 of the V–V pairs at 4.90 Å and all at 8.84 Å", "energy_meV_per_magnetic_atom": 0.8}, {"order": "spins opposed in 2/3 of the V–V pairs at 4.90 Å and none at 8.84 Å", "energy_meV_per_magnetic_atom": 0.8}]}, "structure": {"cell": {"a": 4.898, "c": 8.845}, "sites": [["Cs", "1a", 0, 0, 0], ["V", "1b", 0, 0, 0.5], ["S", "2d", "1/3", "2/3", 0.3102], ["O", "2d", "1/3", "2/3", 0.1459], ["O", "6g", 0.0713, 0.3614, 0.3666]], "relaxed_in": "r²SCAN+U (U = 1 eV on V)", "starting_structure": "a calculated one from the Materials Project"}, "ground_state": {"method": "r²SCAN+U", "program": "dft", "energy_above_hull_meV_per_atom": 0}, "notes_on_the_results": {"notes": ["By their coarse meshes of k-points, the list's energies can be several meV off.", "The lowest orders that were compared lie within 1 meV per magnetic atom of each other, so in this method the crystal would order only below about 10 K, if at all, unless other pairs of spins couple more strongly.", "The magnetic order is undecided, since the lowest states are too close to rank with confidence. One of them has opposed spins and no net moment, and the values are for another.", "This is the lowest state found from five collinear starts. The list's distances and energies, per V, are from rougher runs with fewer k-points, on the structure relaxed from parallel spins. With the full k-points, and relaxed only where that promised a gain, the best other state lies within 0.1 meV per V of it. In the rougher runs, an opposed order at +0.8 meV per V has a gap in r²SCAN+U that is 0.20 eV wider than parallel spins'. The list leaves out the state without moments, which lies at +2072.", "The electrons with a U may settle in several states, and this is the lowest that a search found in this cell."]}}